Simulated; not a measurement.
{"formula": "Ca6Pd5", "space_group": "Immm", "property": "electric field gradients and quadrupole couplings", "method": {"name": "r²SCAN", "program": "our DFT code", "known_error": "In our tests on 74 crystals, 83 quadrupole couplings of various elements lay typically 10% from the measured ones, and within 25% four times in five, though small ones can be far off."}, "notes": ["The gradients are for atoms at rest. Vzz is the tensor's principal value of largest size. A coupling is the size of eQVzz/h, for the isotope's tabulated quadrupole moment Q (Stone, IAEA, INDC(NDS)-0833, 2021). A site's number counts its element's sites in the structure's order."], "caution": "Some of these results are doubtful; see the notes after them.", "values": {"sites": {"Ca1": {"Vzz_1e21_V_per_m2": 1.83, "asymmetry": 0.96, "Vzz_axis": "along a", "isotope": "43Ca", "quadrupole_coupling_size_MHz": 1.81, "highest_NQR_line_MHz": 0.349}, "Ca2": {"Vzz_1e21_V_per_m2": 1.75, "asymmetry": 0.09, "Vzz_axis": "towards a neighbouring Pd", "isotope": "43Ca", "quadrupole_coupling_size_MHz": 1.73, "highest_NQR_line_MHz": 0.37}, "Pd1": {"Vzz_1e21_V_per_m2": 4.32, "asymmetry": 0.22, "isotope": "105Pd", "quadrupole_coupling_size_MHz": 68.9, "highest_NQR_line_MHz": 20.5}, "Pd2": {"Vzz_1e21_V_per_m2": null}, "Pd3": {"Vzz_1e21_V_per_m2": -1.46, "asymmetry": 0.05, "isotope": "105Pd", "quadrupole_coupling_size_MHz": 23.3, "highest_NQR_line_MHz": 6.98}}}, "structure": {"cell": {"a": 4.956, "b": 7.033, "c": 14.875}, "sites": [["Ca", "4g", 0, 0.2486, 0], ["Ca", "8l", 0, 0.2505, 0.3322], ["Pd", "2b", 0, 0.5, 0.5], ["Pd", "4i", 0, 0, 0.1654], ["Pd", "4j", 0.5, 0, 0.3305]], "relaxed_in": "r²SCAN", "starting_structure": "a calculated one from the Alexandria database"}, "ground_state": {"method": "r²SCAN", "program": "our DFT code", "energy_above_hull_meV_per_atom": 28, "magnetic_order": "none"}, "notes_on_the_results": {"notes": ["In 10²¹ V/m², Vzz comes out as −0.31 (asymmetry 0.85) at Pd2. That isn't given as a value, since it changes much with the k-points.", "The gradient at Pd1 and Pd3 is what is left of large parts that cancel. In our repeats of gradients over 0.3 × 10²¹ V/m² that passed our other checks, our DFT code's and VASP's sizes differed by over a quarter at 3 of 36 sites of Pd and 12 of 55 of Pt.", "At Pd1 and Pd3, a coarser mesh of k-points may change the gradient by up to a quarter, or by 0.04 × 10²¹ V/m² where it is small.", "Where the asymmetry is near 1, Vzz's sign and axis say little."]}, "run_times": {"this_property": ["Our DFT code, r²SCAN single point with electric field gradients (11 atoms, 960 k-points): 20 s on 16 vCPUs (AMD EPYC).", "Our DFT code, r²SCAN single point with electric field gradients (11 atoms, 360 k-points): 34 s on 4 vCPUs (AMD EPYC).", "Together these used 7.6 vCPU-minutes."]}}